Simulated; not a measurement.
{"formula": "La10Ga3Ge3", "space_group": "P-62m", "property": "orbital make-up of the electronic states", "method": {"name": "r²SCAN, with Löwdin's projections of the states", "program": "our DFT code", "known_error": "In our tests on 61 crystals, our DFT code and VASP agreed within 0.05 eV on a centre and 1 point on a share nine times in ten, but another choice of orbitals often changes a share by 10 to 60% of itself, and typically moves a centre by 0.1 eV, or by 0.3 for an early metal's d and 0.7 for a metal's p."}, "notes": ["Our DFT code projects the states on free atoms' orbitals, made orthogonal by Löwdin's method, and our own script averages over energy, so counts and shares are approximate.", "A shell's centre is the mean energy of the middle 80% of its filled states, over all its element's atoms, and its marks are the means around their 10% and 90% points. Its count includes its share of the bonds, so a formally empty shell has one too.", "Energies are from the Fermi level, and states are counted down to −12 eV, or −17 for La 5d, Ga 4s, Ga 4p, Ge 4s and Ge 4p. A shell may have gaps between its marks, so its centre is a mean and needn't be a level. Weight in a distant band can pull a mark far out, and the centre too.", "Densities of states are of both spins, and are converged to about 5%, except beside narrow peaks and in dips. Those at the Fermi level are averaged over about 0.1 eV, so beside a steep edge they take in its tail.", "The rest of the states lies in shells that aren't named, such as most elements' outer s, or in no orbital, as between the atoms. Most metals' empty p shells aren't projected on, so their neighbours' counts and shares take in part of that weight.", "The d shell of La is wide enough to take in part of the neighbours' states, so its weight in the filled states and at the Fermi level can be too high.", "The f shell of La is empty in the free atom, so its count is mixed in from other states, and its weight in the filled states and at the Fermi level depends much on the projection."], "caution": "The crystal's structure or ground state is in some doubt; see the notes after the results.", "structure": {"cell": {"a": 8.966, "c": 7.18}, "sites": [["La", "3f", 0.2416, 0, 0], ["La", "3g", 0.7501, 0, 0.5], ["La", "4h", "1/3", "2/3", 0.2493], ["Ga", "3f", 0.5958, 0, 0], ["Ge", "3g", 0.3936, 0, 0.5]], "relaxed_in": "r²SCAN", "starting_structure": "a calculated one from the Alexandria database"}, "values": {"filled_shells": {"La 5d": {"electrons_per_atom": 2.0, "centre_eV": -1.46, "lower_mark_eV": -5.0, "upper_mark_eV": -0.3}, "La 4f": {"electrons_per_atom": 0.1, "centre_eV": -0.95, "lower_mark_eV": -3.1, "upper_mark_eV": -0.2}, "Ga 4s": {"electrons_per_atom": 1.2, "centre_eV": -5.64, "lower_mark_eV": -5.9, "upper_mark_eV": -4.6}, "Ga 4p": {"electrons_per_atom": 2.2, "centre_eV": -1.01, "lower_mark_eV": -2.3, "upper_mark_eV": -0.2}, "Ge 4s": {"electrons_per_atom": 1.4, "centre_eV": -7.84, "lower_mark_eV": -8.1, "upper_mark_eV": -7.0}, "Ge 4p": {"electrons_per_atom": 3.0, "centre_eV": -1.69, "lower_mark_eV": -2.5, "upper_mark_eV": -0.6}}, "states_at_the_fermi_level_per_eV_per_atom": 0.61, "mean_states_per_eV_per_atom_in_ranges_from_the_fermi_level": {"−1.5 to 0 eV": 0.96, "−0.3 to 0 eV": 0.77, "0 to 0.3 eV": 1.01, "0 to 1.5 eV": 1.17}, "shares_at_the_fermi_level_percent": {"La 5d": 58, "Ga 4p": 16, "Ge 4p": 8, "La 4f": 7, "the rest": 10}, "states_at_the_fermi_level_per_eV_per_atom_of_its_element": {"La 5d": 0.57, "La 4f": 0.069, "Ga 4s": 0.015, "Ga 4p": 0.53, "Ge 4s": 0.011, "Ge 4p": 0.25}}, "ground_state": {"method": "r²SCAN", "program": "our DFT code", "energy_above_hull_meV_per_atom": 56, "magnetic_order": "ferromagnetic", "kind_of_order_is_decided_in_this_method": false}, "notes_on_the_results": {"notes": ["Within 1.5 eV of the Fermi level the density of states, per eV and atom and averaged over about 0.1 eV, is highest (1.94) at the upper end of that range. Within 1.5 eV of the Fermi level it is lowest (0.61) at the Fermi level.", "The remaining notes are on the crystal's structure and ground state.", "The magnetic order is undecided, since a rougher run with opposed spins, which are slight within the atomic spheres, ended near or below parallel spins and wasn't followed up. DFT often gives a metal weak moments that the real one lacks, so this one's may not be real."]}, "run_times": {"this_property": ["Our DFT code, r²SCAN single point with density of states (16 atoms, 5×5×5 k-mesh, 9×9×9 k-mesh for the density of states, spin-polarised): 2.3 min on 16 vCPUs (AMD EPYC)."]}}